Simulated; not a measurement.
{"formula": "Al2SiO5", "space_group": "P-1", "property": "surface energy and band edges", "of": {"face": "(1 0 0)", "termination": "O (out of AlO), with Al (out of AlO) at 0.52 Å and O at 0.60 Å beneath it as cut"}, "method": {"name": "r²SCAN on a slab, with HSE06 for the band edges that are marked so", "program": "dft", "known_error": "In our tests on ten faces, ionisation energies were on average 0.4 eV off in HSE06 and 0.8 in r²SCAN, and up to 1.1 and 1.7 too low (MgO), and seven faces' affinities 0.3 and 0.4 eV off on average, and up to 0.9 and 1.2; the surface energy is untested."}, "notes": ["The band edges are the crystal's own, and leave out the face's states in the gap.", "The cut isn't flat, but goes round some atoms.", "The cut breaks 22.3 Al–O (1.88 to 1.99 Å) bonds per nm², for the two new faces together.", "The slab is bare and stoichiometric. A learned potential (PET-OMat) chose its cut and starting positions, from which r²SCAN relaxed it, with its middle held. A reconstruction may have been missed.", "The remaining notes are on the crystal's structure and ground state.", "The gap in r²SCAN is typically 20 to 30% too narrow, by our tests."], "caution": "Some of these results are doubtful; see the notes after them.", "structure": {"cell": {"a": 5.572, "b": 7.126, "c": 7.851, "alpha": 74, "beta": 89.97, "gamma": 78.88}, "sites": [["Al", "2i", 0.042, 0.3246, 0.296], ["Al", "2i", 0.1405, 0.9004, 0.3864], ["Al", "2i", 0.3357, 0.1115, 0.083], ["Al", "2i", 0.4504, 0.7028, 0.6988], ["Si", "2i", 0.2065, 0.7037, 0.065], ["Si", "2i", 0.3106, 0.2912, 0.6684], ["O", "2i", 0.0344, 0.2911, 0.0533], ["O", "2i", 0.0711, 0.2823, 0.5547], ["O", "2i", 0.1392, 0.8785, 0.6307], ["O", "2i", 0.1669, 0.8914, 0.1524], ["O", "2i", 0.2558, 0.4983, 0.2309], ["O", "2i", 0.2555, 0.501, 0.7249], ["O", "2i", 0.3192, 0.1224, 0.3151], ["O", "2i", 0.3711, 0.1094, 0.8532], ["O", "2i", 0.4353, 0.7167, 0.9354], ["O", "2i", 0.4549, 0.7249, 0.4546]], "relaxed_in": "r²SCAN", "starting_structure": "a measured one from the Crystallography Open Database", "slab": {"atoms": 96, "thickness_A": 16.4, "surface_cell": {"a": 7.13, "b": 7.85, "gamma": 74.0}}}, "values": {"surface_energy_J_per_m2": 1.84, "ionisation_energy_eV": 8.43, "electron_affinity_eV": 1.81, "ionisation_energy_hse06_eV": 9.29, "electron_affinity_hse06_eV": 1.58, "gap_at_face_eV": 5.29, "filled_surface_states_above_valence_top_eV": 0.6, "empty_surface_states_below_conduction_bottom_eV": 0.74, "tensile_surface_stress_averaged_over_directions_N_per_m": -0.9, "outer_atoms_move_out_from_slab_middle_A": {"O": 0.02}}, "ground_state": {"method": "r²SCAN", "program": "dft", "energy_above_hull_meV_per_atom": 0, "magnetic_order": "none"}, "notes_on_the_results": {"notes": ["Relaxing forms new Al–O bonds of 1.79 Å in place of severed ones.", "It moves O atoms by up to 1.4 Å, so the values are of a face that has rearranged, and may no longer end as it was cut.", "The gap is wider than any in our tests, so the band edges may be off by more than in those."]}, "run_times": {"this_property": ["The learned potential PET-OMat, first guess at the structure, which DFT may not use (32 atoms): 16 s on 4 vCPUs (AMD EPYC).", "The learned potential PET-OMat, screening and relaxations of candidate slabs, 3 runs (at most 128 atoms): from 2.3 min (1 face) to 18 min (14 faces) on 16 vCPUs, summing to 25 min.", "r²SCAN relaxation in a fixed cell, 6 runs (9 k-points, cell with vacuum): from 46 s (64 atoms, 5 steps) to 8.7 min (96 atoms, 7 steps) on 16 vCPUs, summing to 16 min.", "r²SCAN single point, 12 runs: from 4 s (32 atoms, 48 k-points) to 58 s (96 atoms, 12 k-points, cell with vacuum) on 16 vCPUs, summing to 3.8 min.", "r²SCAN single point with band energies, 4 runs: from 4 s (32 atoms, 36 k-points, bands at 1 k-point) to 1.7 min (96 atoms, 12 k-points, bands at 29 k-points, cell with vacuum) on 16 vCPUs (AMD EPYC), summing to 4.3 min.", "r²SCAN single point with band energies (32 atoms, 24 k-points, bands at 1 k-point): 12 s on 4 vCPUs (AMD EPYC).", "HSE06 single point with band energies (32 atoms, 24 k-points, bands at 1 k-point): 61 s on 16 vCPUs (AMD EPYC).", "HSE06 single point, 3 runs (64 atoms, cell with vacuum): from 4.0 min (6 k-points) to 11 min (4 k-points) on 16 vCPUs, summing to 19 min.", "Together these used 19 vCPU-hours.", "These runs were for 3 cuts of its faces together."]}}